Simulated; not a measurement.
{"formula": "NiRh2F12", "space_group": "P-1", "property": "phonon spectrum", "method": {"name": "harmonic phonons by finite displacements in r²SCAN+U+rVV10", "program": "The DFT code for the forces and phonopy 4.13 for the interpolation, with our own scripts for the force constants and sums", "known_error": "In our tests of r²SCAN on magnetic insulators, mostly with a U, the highest optical frequency at Γ, without any longitudinal shift, was typically 1% from the measured one and at worst 35% (17 crystals), and the entropy, which lacks the spins' part, up to 22% too low (4)."}, "notes": ["The force constants are from frozen waves at 8 distinct wavevectors, on a superlattice that is at least 9 Å across.", "The LO–TO splitting is from Born charges and ε∞ found by perturbation theory with PBEsol+U, on the crystal as relaxed in PBEsol+U, with a U of 6.2 eV on Ni and 3.5 eV on Rh, so the longitudinal modes and the highest frequency are less sure than the rest.", "The sums over the modes are given whether or not the crystal survives to each temperature, and leave out anharmonicity, thermal expansion and the spins' part.", "An instability between the calculated wavevectors could be missed, as could a weak one to a uniform strain.", "The Debye temperature is that of a Debye spectrum with the same mean frequency, and can lie far from the usual one, which rests on the sound waves.", "The dispersion's lines are in the reciprocal axes of the conventional cell, and run from Γ up to the wave that doubles the primitive cell. A point with * is interpolated, which is least sure for the lowest branches, and can make a real mode imaginary. At ζ = 0 the longitudinal modes have their shift for that direction. On a superlattice under 10 Å across, a low mode with * can be off by half or more, as one was in our test of HfVGe. Here the interpolation may well make the lowest modes too soft.", "Wavevectors q are in the reciprocal axes of the conventional cell.", "The remaining notes are on the crystal's structure and ground state.", "r²SCAN+U+rVV10 can choose the wrong magnetic order, or give one to a crystal that really has none."], "caution": "Some of these results are doubtful; see the notes after them.", "values": {"has_imaginary_modes": false, "highest_frequency_cm-1": 718, "optical_frequencies_at_gamma_cm-1": [79, 86, 101, 102, 118, 122, 128, 142, 179, 182, 193, 195, 211, 221, 240, 240, 245, 251, 265, 266, 269, 271, 278, 281, 312, 333, 347, 355, 362, 374, 474, 482, 530, 545, 567, 609, 649, 654, 669, 670, 680, 716], "frequencies_at_zone_boundary_cm-1": {"q = (0, 0, 1/2)": [28, 34, 53, 68, 74, 83, 116, 121, 123, 125, 141, 175, 182, 193, 201, 219, 221, 228, 240, 254, 258, 258, 262, 266, 271, 280, 289, 311, 331, 346, 356, 363, 379, 474, 481, 531, 544, 606, 609, 651, 652, 669, 670, 694, 717], "q = (0, 1/2, 1/2)": [56, 68, 79, 82, 88, 100, 112, 123, 124, 134, 140, 156, 180, 187, 199, 207, 224, 226, 237, 241, 249, 254, 258, 269, 276, 284, 287, 322, 330, 337, 352, 374, 382, 475, 486, 549, 557, 565, 573, 665, 667, 680, 682, 693, 694], "q = (1/2, 1/2, 0)": [61, 66, 81, 89, 90, 107, 111, 120, 121, 129, 137, 154, 174, 190, 204, 211, 223, 230, 236, 240, 251, 255, 265, 266, 273, 274, 287, 318, 327, 345, 355, 375, 378, 470, 474, 548, 558, 572, 591, 650, 653, 679, 687, 698, 700], "q = (1/2, 0, 0)": [64, 73, 76, 89, 89, 99, 116, 122, 128, 133, 140, 156, 178, 191, 204, 216, 224, 232, 236, 238, 245, 250, 267, 272, 274, 287, 295, 311, 336, 337, 363, 367, 375, 494, 510, 543, 547, 570, 581, 657, 665, 684, 686, 693, 706], "q = (0, 1/2, 0)": [64, 67, 73, 77, 91, 95, 108, 123, 125, 140, 146, 152, 178, 183, 207, 208, 223, 229, 238, 240, 251, 253, 257, 269, 278, 278, 290, 322, 330, 335, 353, 374, 383, 464, 497, 548, 549, 572, 576, 660, 663, 675, 676, 697, 708], "q = (1/2, 1/2, 1/2)": [67, 73, 73, 83, 100, 106, 115, 119, 120, 128, 135, 155, 175, 192, 200, 209, 222, 232, 237, 243, 251, 254, 260, 265, 268, 283, 287, 317, 326, 348, 355, 375, 379, 467, 476, 547, 547, 583, 590, 647, 656, 675, 682, 696, 710], "q = (1/2, 0, 1/2)": [72, 74, 79, 88, 89, 100, 112, 121, 125, 129, 143, 157, 180, 193, 209, 213, 221, 226, 236, 239, 242, 256, 267, 271, 276, 288, 293, 311, 336, 337, 363, 366, 376, 500, 508, 544, 552, 571, 574, 658, 664, 678, 685, 701, 704]}, "dispersion_cm-1": {"(ζ, 0, 0)": {"ζ = 0": [0, 0, 0, 79, 86, 102, 102, 118, 122, 128, 142, 180, 182, 195, 195, 211, 225, 240, 241, 247, 251, 265, 267, 269, 271, 279, 281, 312, 333, 347, 359, 368, 375, 474, 494, 530, 551, 567, 609, 649, 664, 670, 678, 710, 716], "ζ = 1/4*": [39, 43, 70, 80, 92, 99, 113, 117, 121, 131, 142, 163, 187, 197, 201, 210, 215, 235, 242, 243, 249, 252, 267, 269, 272, 283, 291, 322, 329, 337, 363, 368, 376, 483, 504, 534, 550, 564, 600, 654, 664, 679, 679, 701, 711], "ζ = 1/2": [64, 73, 76, 89, 89, 99, 116, 122, 128, 133, 140, 156, 178, 191, 204, 216, 224, 232, 236, 238, 245, 250, 267, 272, 274, 287, 295, 311, 336, 337, 363, 367, 375, 494, 510, 543, 547, 570, 581, 657, 665, 684, 686, 693, 706]}, "(0, ζ, 0)": {"ζ = 0": [0, 0, 0, 79, 86, 101, 102, 118, 122, 128, 142, 179, 182, 195, 196, 211, 226, 240, 240, 246, 251, 265, 267, 269, 274, 280, 281, 312, 333, 347, 358, 363, 374, 474, 490, 530, 556, 570, 609, 649, 666, 670, 677, 705, 716], "ζ = 1/4*": [40, 43, 67, 76, 90, 94, 106, 116, 122, 131, 145, 168, 181, 195, 200, 212, 219, 230, 238, 246, 252, 258, 265, 267, 277, 280, 282, 320, 334, 336, 355, 371, 377, 468, 492, 540, 555, 565, 598, 654, 665, 673, 676, 703, 709], "ζ = 1/2": [64, 67, 73, 77, 91, 95, 108, 123, 125, 140, 146, 152, 178, 183, 207, 208, 223, 229, 238, 240, 251, 253, 257, 269, 278, 278, 290, 322, 330, 335, 353, 374, 383, 464, 497, 548, 549, 572, 576, 660, 663, 675, 676, 697, 708]}, "(0, 0, ζ)": {"ζ = 0": [0, 0, 0, 79, 86, 102, 102, 118, 122, 128, 142, 179, 182, 194, 195, 212, 224, 240, 240, 246, 251, 266, 267, 269, 271, 281, 281, 312, 333, 347, 355, 362, 379, 474, 482, 530, 545, 597, 609, 649, 654, 669, 670, 709, 716], "ζ = 1/4*": [19, 22, 33, 74, 80, 92, 111, 119, 123, 126, 141, 177, 182, 193, 199, 215, 223, 234, 240, 251, 254, 262, 265, 267, 271, 280, 286, 312, 332, 347, 355, 363, 379, 474, 481, 531, 544, 601, 610, 649, 653, 669, 670, 700, 717], "ζ = 1/2": [28, 34, 53, 68, 74, 83, 116, 121, 123, 125, 141, 175, 182, 193, 201, 219, 221, 228, 240, 254, 258, 258, 262, 266, 271, 280, 289, 311, 331, 346, 356, 363, 379, 474, 481, 531, 544, 606, 609, 651, 652, 669, 670, 694, 717]}}, "density_of_states": {"bin_width_cm-1": 40, "percent_of_modes": [1, 6, 11, 9, 5, 11, 14, 5, 7, 5, 0, 2, 3, 4, 4, 0, 7, 6]}, "mean_frequency_cm-1": 316, "mean_frequency_by_element_cm-1": {"Ni": 230, "Rh": 285, "F": 329}, "debye_temperature_of_the_mean_frequency_K": 607, "widest_gap_cm-1": 79, "branch_groups": [{"branches": 27, "range_cm-1": [0, 295], "kinetic_energy_percent": {"F": 77, "Rh": 15}}, {"branches": 6, "range_cm-1": [311, 383], "kinetic_energy_percent": {"F": 79, "Ni": 13}}, {"branches": 2, "range_cm-1": [462, 510], "kinetic_energy_percent": {"F": 97}}, {"branches": 4, "range_cm-1": [530, 611], "kinetic_energy_percent": {"F": 93}}, {"branches": 6, "range_cm-1": [647, 718], "kinetic_energy_percent": {"F": 79, "Rh": 21}}], "zero_point_energy_meV_per_atom": 58.8, "vibrational_free_energy_meV_per_atom": {"50 K": 58, "100 K": 56, "200 K": 45, "298 K": 25, "600 K": -73, "1000 K": -259}, "vibrational_entropy_J_per_K_mol_atoms": {"50 K": 2.0, "100 K": 6.6, "200 K": 15.6, "298 K": 22.9, "600 K": 38.3, "1000 K": 50.5}, "isochoric_heat_capacity_J_per_K_mol_atoms": {"50 K": 3.9, "100 K": 9.6, "200 K": 16.6, "298 K": 20.0, "600 K": 23.4, "1000 K": 24.4}, "isochoric_specific_heat_at_298_K_J_per_g_K": 0.609, "mean_on_site_force_constant_N_per_m": {"Ni": 222, "Rh": 838, "F": 163}, "rms_displacement_along_one_axis_at_298_K_Å": null, "rms_displacement_along_one_axis_at_0_K_Å": null, "rms_displacement_by_axis_at_298_K_Å": null}, "structure": {"cell": {"a": 4.853, "b": 5.304, "c": 8.313, "alpha": 74.29, "beta": 89.48, "gamma": 62.58}, "sites": [["Ni", "1a", 0, 0, 0], ["Rh", "2i", 0.2548, 0.5031, 0.7428], ["F", "2i", 0.0198, 0.2596, 0.1259], ["F", "2i", 0.0341, 0.2587, 0.4409], ["F", "2i", 0.0637, 0.2455, 0.7931], ["F", "2i", 0.4518, 0.7343, 0.7026], ["F", "2i", 0.4648, 0.7445, 0.0526], ["F", "2i", 0.4678, 0.7435, 0.3664]], "relaxed_in": "r²SCAN+U+rVV10 (U = 2.4 eV on Ni)", "starting_structure": "a guess, made by putting other elements into another crystal's structure, and relaxing or resizing it with learned potentials"}, "ground_state": {"method": "r²SCAN+U+rVV10", "program": "dft", "energy_above_hull_meV_per_atom": 0, "magnetic_order": "antiferromagnetic"}, "notes_on_the_results": {"notes": ["No mode is imaginary at the wavevectors that were calculated. Between them the interpolation dips to 9i cm⁻¹ in a few modes, which is probably its own error. Calculated directly at q = (1/8, 1/8, −1/8), where it gave 9i, the lowest mode is 22 cm⁻¹.", "The optical frequencies at Γ are without the shift of the longitudinal modes, which takes none above the highest.", "The zone's boundary is listed only where a wave doubles the cell. The softest mode there has 45% of its kinetic energy on F, 41% on Rh and 14% on Ni.", "The displacements are unsettled and may be far off, and the sums at 50 to 200 K are less sure than the rest, since they rest on the longest waves, which the interpolation makes too soft.", "The forces are those of its calculated antiferromagnetic order at 0 K.", "The remaining notes are on the crystal's structure and ground state.", "The crystal has moments on Rh, which has no U, and in our tests on such compounds the gap in r²SCAN+U+rVV10 was typically a third of HSE06's.", "The ground state leaves out spin–orbit coupling, which is strong on Rh, and can change or remove the moments, and with them the order and any gap."]}, "run_times": {"this_property": ["r²SCAN+U+rVV10 single point, 218 runs (spin-polarised): from 49 s (30 atoms, 192 k-points) to 7.6 min (60 atoms, 96 k-points) on 16 vCPUs, summing to 8.7 h.", "r²SCAN+U+rVV10 single point, 23 runs (240 atoms, 18 k-points, spin-polarised): 5.3 to 9.3 min each on 32 vCPUs, summing to 2.8 h.", "PBEsol+U single point, 3 runs (30 atoms, spin-polarised): from 7 s (36 k-points) to 26 s (96 k-points) on 16 vCPUs, summing to 44 s.", "PBEsol+U search for the lowest filling of the orbitals (30 atoms, 8 k-points, spin-polarised, light settings): 1.8 min on 4 vCPUs (AMD EPYC).", "PBEsol+U relaxation, 3 runs (30 atoms, spin-polarised): from 19 s (48 k-points, 2 steps) to 58 s (54 k-points, 12 steps) on 16 vCPUs (AMD EPYC), summing to 1.9 min.", "PBEsol+U single point with band energies, 2 runs (30 atoms, 96 k-points, spin-polarised): 25 s (bands at 30 k-points) and 69 s (bands at 178 k-points) on 16 vCPUs.", "PBEsol+U DFPT permittivity and Born charges with their ground state (30 atoms, 96 k-points, further k-points of its own for the field's response, spin-polarised): 5.5 min on 16 vCPUs (AMD EPYC).", "phonopy, phonon spectrum and thermal properties from given force constants (15 atoms): 24 s on 4 vCPUs (Intel Xeon).", "phonopy, phonon density of states from given force constants (15 atoms): 11 s on 4 vCPUs (Intel Xeon).", "phonopy, phonon dispersion from given force constants (15 atoms): 2 s on 4 vCPUs (Intel Xeon).", "Together these used 231 vCPU-hours."]}}